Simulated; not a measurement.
{"formula": "ScMg5Ag6", "space_group": "Immm", "property": "orbital make-up of the electronic states", "method": {"name": "r²SCAN, with Löwdin's projections of the states", "program": "our DFT code", "known_error": "In our tests on 61 crystals, our DFT code and VASP agreed within 0.05 eV on a centre and 1 point on a share nine times in ten, but another choice of orbitals often changes a share by 10 to 60% of itself, and typically moves a centre by 0.1 eV, or by 0.3 for an early metal's d and 0.7 for a metal's p."}, "notes": ["Our DFT code projects the states on free atoms' orbitals, made orthogonal by Löwdin's method, and our own script averages over energy, so counts and shares are approximate.", "A shell's centre is the mean energy of the middle 80% of its filled states, over all its element's atoms, and its marks are the means around their 10% and 90% points. Its count includes its share of the bonds, so a formally empty shell has one too.", "Energies are from the Fermi level, and states are counted down to −12 eV, or −17 for Sc 3d. A shell may have gaps between its marks, so its centre is a mean and needn't be a level. Weight in a distant band can pull a mark far out, and the centre too.", "Densities of states are of both spins, and are converged to about 5%, except beside narrow peaks and in dips. Those at the Fermi level are averaged over about 0.1 eV, so beside a steep edge they take in its tail.", "The d shell of Sc is wide enough to take in part of the neighbours' states, so its weight in the filled states and at the Fermi level can be too high."], "caution": "Some of these results are doubtful; see the notes after them.", "values": {"filled_shells": {"Sc 3d": {"electrons_per_atom": 2.0, "centre_eV": -1.91, "lower_mark_eV": -5.7, "upper_mark_eV": -0.2}, "Ag 4d": {"electrons_per_atom": 9.9, "centre_eV": -5.38, "lower_mark_eV": -6.0, "upper_mark_eV": -4.7}}, "states_at_the_fermi_level_per_eV_per_atom": 0.4, "mean_states_per_eV_per_atom_in_ranges_from_the_fermi_level": {"−1.5 to 0 eV": 0.35, "−0.3 to 0 eV": 0.36, "0 to 0.3 eV": 0.39, "0 to 1.5 eV": 0.42}, "shares_at_the_fermi_level_percent": {"Sc 3d": 30, "Ag 4d": 5, "the rest": 66}, "states_at_the_fermi_level_per_eV_per_atom_of_its_element": {"Sc 3d": 1.44, "Ag 4d": 0.037}}, "structure": {"cell": {"a": 4.723, "b": 6.642, "c": 14.099}, "sites": [["Sc", "2a", 0, 0, 0], ["Mg", "2d", 0.5, 0, 0.5], ["Mg", "4i", 0, 0, 0.3338], ["Mg", "4j", 0.5, 0, 0.1652], ["Ag", "4h", 0, 0.2492, 0.5], ["Ag", "8l", 0, 0.2524, 0.168]], "relaxed_in": "r²SCAN", "starting_structure": "a calculated one from the Alexandria database"}, "ground_state": {"method": "r²SCAN", "program": "our DFT code", "energy_above_hull_meV_per_atom": 21, "magnetic_order": "none"}, "notes_on_the_results": {"notes": ["Within 1.5 eV of the Fermi level the density of states, per eV and atom and averaged over about 0.1 eV, is highest (0.50) at +1.00 eV. Within 1.5 eV of the Fermi level it is lowest (0.27) at the lower end of that range.", "The rest of the states lies in shells that aren't named, such as most elements' outer s, or in no orbital, as between the atoms. At the Fermi level it is so large that the named shells are a poor description. Most metals' empty p shells aren't projected on, so their neighbours' counts and shares take in part of that weight."]}, "run_times": {"this_property": ["Our DFT code, r²SCAN single point with density of states (12 atoms, 8×8×8 k-mesh, 15×15×15 k-mesh for the density of states): 54 s on 16 vCPUs (AMD EPYC)."]}}